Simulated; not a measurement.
{"formula": "Li2CoBr4", "space_group": "P2/m", "property": "refractive index and optical absorption", "method": {"name": "r²SCAN+U by independent particles, moved to HSE06's gap, without excitons, local fields, phonons or spin–orbit coupling", "program": "dft", "known_error": "We have no test on magnets, and in our tests on 54 other crystals with direct gaps over 1.2 eV, it missed the refractive index measured below the gap by 3% on average."}, "notes": ["In a magnet one shift for all transitions is crude, and those within an ion's own shell, which colour many such crystals, are missing.", "The onsets share the error of HSE06's gap. In our tests on 44 magnetic insulators of 3d metals, HSE06 missed the measured gap, mostly an edge of absorption, by 0.7 eV on average, and was usually too wide.", "The remaining notes are on the crystal's structure and ground state.", "In our tests on five chlorides and bromides, the gap in r²SCAN with a U was up to 1.5 eV too narrow.", "r²SCAN+U can choose the wrong magnetic order, or give one to a crystal that really has none.", "With a U, an order of the d orbitals can distort a crystal far more than it really does."], "caution": "The crystal's structure or ground state is in some doubt; see the notes after the results.", "values": {"refractive_index_at_long_wavelengths": 1.87, "electronic_permittivity": 3.51, "refractive_index_at_589_nm": 1.91, "refractive_index_at_589_nm_by_polarisation": {"at 48° from c": 1.9, "at 29° from a": 1.92, "along b": 1.93}, "birefringence_at_long_wavelengths": 0.028, "birefringence_at_589_nm": 0.031, "abbe_number": 30, "onset_of_direct_absorption_at_1_per_μm_eV": 4.2, "onset_above_band_gap_eV": 0.46, "onset_of_direct_absorption_at_10_per_μm_eV": 4.8, "direct_absorption_at_589_nm_per_μm": 0, "efficiency_of_an_ideal_solar_cell_0.5_μm_thick_by_direct_absorption_percent": 0.0}, "structure": {"cell": {"a": 6.671, "b": 3.819, "c": 6.712, "beta": 109.26}, "sites": [["Li", "1a", 0, 0, 0], ["Li", "1g", 0.5, 0, 0.5], ["Co", "1e", 0.5, 0.5, 0], ["Br", "2m", 0.2689, 0, 0.767], ["Br", "2n", 0.2601, 0.5, 0.24]], "relaxed_in": "r²SCAN+U (U = 2.3 eV on Co)", "starting_structure": "a calculated one, made by putting other elements into a structure from the Materials Project or the Crystallography Open Database and relaxing it with the learned potential PET-OMat"}, "ground_state": {"method": "r²SCAN+U", "program": "dft", "energy_above_hull_meV_per_atom": 6, "magnetic_order": "antiferromagnetic"}, "notes_on_the_results": {"notes": ["Every transition is moved up by 0.93 eV, which makes the least direct gap 3.80 eV, as in HSE06. The band gap in HSE06 is 3.74 eV, and without phonons nothing is absorbed between the two.", "The transition across r²SCAN+U's least direct gap is forbidden or nearly so: its Kane energy 2|p|²/m is under 0.01 eV. No transition at that point up to 3.0 eV higher has a mean Kane energy of 1 eV.", "Direct absorption that is under 1 per μm, but can still matter in a thick piece, begins at the least direct gap of 3.80 eV.", "Some polarisation reaches 1 per μm at 3.95 eV, and at 4.23 eV all of them do, a spread of 0.28 eV. The first polarisation lies at 33° from a and the last at 5° from c, 71° apart. In between, the strongest absorption falls back to 1.0 per μm, at 4.04 eV.", "Up to 11 eV, the mean ε₂, smoothed by 0.1 eV, has peaks of 1.7 at 4.9 eV, 1.2 at 5.9 eV, 6.3 at 9.6 eV and 6.6 at 10.7 eV.", "The remaining notes are on the crystal's structure and ground state.", "The crystal's structure is within 0.1 Å of space group Cmmm.", "The crystal's relaxation began in space group Cmmm with 7 atoms in the primitive cell, and didn't keep that symmetry.", "Learned potentials relaxed some other structures of this formula and put them higher, and DFT didn't calculate them, so one may still be lower."]}, "run_times": {"this_property": ["HSE06 single point with band energies (14 atoms, 30 k-points, bands at 8 k-points, spin-polarised): 72 s on 16 vCPUs (Intel Xeon).", "r²SCAN+U single point with independent-particle optics (14 atoms, 120 k-points, 60-point k-mesh for the optics, 122 bands, k·p interpolation between the k-points, spin-polarised): 27 s on 16 vCPUs (AMD EPYC).", "r²SCAN+U single point with independent-particle optics (14 atoms, 120 k-points, 1 k-point for the optics, 38 empty bands, spin-polarised): 61 s on 16 vCPUs (Intel Xeon).", "Together these used 43 vCPU-minutes."]}}